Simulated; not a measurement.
{"formula": "MgMoSn4", "space_group": "I4/mcm", "property": "plasma frequency and Fermi velocity", "method": {"name": "r²SCAN", "program": "The DFT code and BoltzTraP2 26.3.1", "known_error": "In our tests on 28 metals, its plasma frequencies missed the measured ones by 13% in the median and were mostly too high, most of all in the magnets Fe and FeSn, at 1.7 and 2.6 times the measured."}, "notes": ["BoltzTraP2 interpolated the bands from 520 irreducible k-points. The sums over the Fermi surface are at 300 K, without spin–orbit coupling. The plasma frequency is Drude's, unscreened. All electrons are taken to have one mean free path λ, which isn't calculated. Correlations that make electrons heavier are left out.", "The remaining notes are on the crystal's structure and ground state.", "r²SCAN puts grey tin, the reference for Sn, about 0.1 eV per atom too far below white tin, the metal (against the real difference in Mehl et al., arXiv:2010.07168). So a metal's formation energy can be about 0.1 eV too high for each Sn atom, as our fit to measured intermetallics also finds, with a wide scatter. That changes its energy above the hull only where elemental Sn is a competing phase."], "values": {"plasma_frequency_eV": 3.03, "rms_fermi_velocity_1e5_m_per_s": 3.25, "resistivity_times_mean_free_path_1e-16_ohm_m2": 19.2, "lowest_plasma_frequency_eV": 2.57, "highest_plasma_frequency_eV": 3.79, "resistivity_times_mean_free_path_along_best_axis_1e-16_ohm_m2": 12.5, "resistivity_times_mean_free_path_along_worst_axis_1e-16_ohm_m2": 26.0}, "structure": {"cell": {"a": 7.003, "c": 11.197}, "sites": [["Mg", "4c", 0, 0, 0], ["Mo", "4a", 0, 0, 0.25], ["Sn", "16l", 0.1541, 0.6541, 0.145]], "relaxed_in": "r²SCAN", "starting_structure": "a calculated one from the Alexandria database"}, "ground_state": {"method": "r²SCAN", "program": "dft", "energy_above_hull_meV_per_atom": 77, "magnetic_order": "none"}, "notes_on_the_results": {"notes": ["The plasma frequency is 2.57 eV in the ab plane and 3.79 along c, with a root mean square of 3.03. On their own k-mesh, these sums have 0.76 states per eV and atom at the Fermi level.", "The resistivity times λ is 26.0 × 10⁻¹⁶ Ω m² in the ab plane and 12.5 along c, with a harmonic mean of 19.2."]}, "run_times": {"this_property": ["r²SCAN single point with band energies (12 atoms, 200 k-points, bands at 40 k-points): 21 s on 4 vCPUs (AMD EPYC).", "r²SCAN single point with band energies, 6 runs (12 atoms, 200 k-points): from 12 s (bands at 84 k-points) to 26 s (bands at 320 k-points) on 16 vCPUs (AMD EPYC), summing to 2.2 min.", "BoltzTraP2, band interpolation and Boltzmann transport, 4 runs (12 atoms, 6 bands): from 3 s (40 irreducible k-points) to 7 s (520 irreducible k-points) on 4 vCPUs (AMD EPYC), summing to 18 s.", "Together these used 38 vCPU-minutes."]}}